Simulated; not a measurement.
{"formula": "Mg2ZnGa", "space_group": "P4/mmm", "property": "optical response and colour of a metal", "method": {"name": "r²SCAN", "program": "dft", "known_error": "In our tests on 21 metals, its reflectance near 633 nm missed the measured one by 4 percentage points in the median, but by 19 to 28 in copper, TiN and AuAl₂, and in an earlier test by 38 in VN."}, "notes": ["The spectrum is that of independent particles, without local fields or spin–orbit coupling. The free electrons' damping isn't calculated, but taken as 0.1 eV. The transitions between bands are smeared by 0.1 eV, and their lifetimes, which would smooth peaks and dips, are left out.", "A reflectance is a flat surface's at normal incidence, and the colour is that of its mirror reflection in daylight. They and ε are means over polarisations. The film is free-standing and has that mean ε, and the sunlight is AM1.5G. The sphere is far smaller than the wavelength, and a value for a range is a mean over photon energy. The dip is the lowest clear local minimum from 390 to 750 nm, and its place is only rough.", "The lowest plasmon is taken as the first energy at which ε₁ rises through zero with an ε₂ under 2, or under 5 if that zero is sharp. The strongest peak of energy loss can lie far higher. Over 8 eV ε₁ often grazes zero, so the plasmon can be many eV wide, and another zero could have counted. Its energy hasn't been tested against measurement."], "values": {"unscreened_plasma_energy_of_free_electrons_eV": 9.19, "least_unscreened_plasma_energy_over_polarisations_eV": 9.04, "polarisation_of_plasmon_and_onset": "none, as they are those of the mean ε", "lowest_plasmon_eV": 12.66, "interband_onset_eV": null, "reflectance_percent": {"450 nm": 81, "550 nm": 70, "633 nm": 80, "650 nm": 84}, "permittivity_at_633_nm": {"ε1": -19, "ε2": 12}, "dip_in_reflectance": {"wavelength_nm": 580, "reflectance_percent": 65}, "interband_ε2": {"0.5 eV": 63, "0.75 eV": 36, "1 eV": 24, "1.25 eV": 30, "1.5 eV": 22, "2 eV": 12, "3 eV": 9.9, "5 eV": 1.9}, "plasmonic_quality_−ε1/ε2_at_633_nm": 1.6, "colour_CIELAB": {"L*": 87, "a*": 3, "b*": -7, "C*": 8}, "sunlight_absorbed_by_an_opaque_piece_percent": 16, "daylight_through_a_10_nm_film_percent": 19, "width_of_hyperbolic_range_eV": 0.0, "absorption_of_a_small_sphere_in_water_um2_per_um3": {"400 to 700 nm": 8.8, "700 to 1350 nm": 1.3}, "mean_interband_ε2_from_800_to_2500_nm": 32}, "structure": {"cell": {"a": 4.246, "c": 3.971}, "sites": [["Mg", "2e", 0, 0.5, 0.5], ["Zn", "1a", 0, 0, 0], ["Ga", "1c", 0.5, 0.5, 0]], "relaxed_in": "r²SCAN", "starting_structure": "a calculated one from the Alexandria database"}, "ground_state": {"method": "r²SCAN", "program": "dft", "energy_above_hull_meV_per_atom": 73, "magnetic_order": "none"}, "notes_on_the_results": {"notes": ["The free electrons' plasma energy is 9.19 eV (9.0 across c and 9.5 along c). With the transitions between bands, the lowest plasmon lies at 12.66 eV, where the mean ε₁ rises through zero and ε₂, with the free electrons' part, is 0.23.", "Up to 8 eV, the mean ε₂ of the transitions between bands has local peaks of 33 at 1.3 eV and 22 at 2.4 eV. It is already over 1 at 0.3 eV, the lowest energy that is looked at, so no onset is given. A clear window, in which it stays under 1 just above the plasmon, is looked for only where the plasmon lies under 5 eV.", "At 633 nm, depending on the polarisation, it reflects 81% across c and 76% along c, a contrast of 5 points.", "Between 0.5 and 5 eV, a small sphere of it in water absorbs with its most prominent peak at 2.03 eV, where its cross-section for each volume is 15 μm² per μm³ and ε is −4.4 + 6.5i for the polarisation that absorbs most. By 5 eV that cross-section has risen further, to 86. The sphere's plasmon needs ε₁ near −3.5 and a small ε₂.", "From 2.10 eV to 2.28 eV, ε₁ is negative for one polarisation and positive for another. But to count as hyperbolic it has to be larger in size than ε₂ in both, and no such range is 0.05 eV wide. Within that stretch it comes nearest at 2.16 eV, where ε is −21 + 19i across c and 4.8 + 15i along c.", "The remaining notes are on the crystal's structure and ground state.", "Another structure of this formula, one from Alexandria in space group P2_1/m, lies 43 meV per atom below the crystal."]}, "run_times": {"this_property": ["r²SCAN single point with independent-particle optics (4 atoms, 784 k-points, 392-point k-mesh for the optics, 47 bands, k·p interpolation between the k-points): 41 s on 4 vCPUs (Intel Xeon)."]}}